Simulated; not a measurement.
{"series": "On InF₃(01-12), one In atom takes one CF₃COO after another", "what_changes": "their number", "about": "These values are gathered from the members' own records, and the series may have further members that aren't given here. A pair of members is compared in the methods that have both. The methods disagree on it if two put it in opposite orders, each by more than any stated margin, and it's otherwise too close to tell if one is within that margin. Signs are counted likewise. A percentage is null where the mean size is within the margin. Agreement between methods doesn't show that they're right.", "quantities": [{"quantity": "the energy to take up the last ligand from its acid, in eV", "methods_and_checks": ["A model of a step in thermal atomic layer etching. Materials and reagents are varied systematically, so this pair needn't be a known or workable etch. Each value is the energy of its equation's right side less the left, so a large positive one is a very unfavourable step. What isn't in square brackets is a gas. Each gas is the one written molecule, though some would condense or form dimers, as those of Al and Ga do strongly. Plane-wave PAW DFT, with no zero-point terms. Learned potentials proposed the structures, r²SCAN+rVV10 converged them, and any other method is a single point on those. RPBE has no dispersion term, so can put a state that dispersion binds, as it does a large adsorbed molecule, far too high. This sort missed our check against the temperatures at which chlorosilanes and TiCl₄ begin to etch fluoride powders, which tests only an order. Over 17 cases, the energy of an atom's whole removal from one flat face in r²SCAN+rVV10 put 28 of 38 like pairs (74%) in the measured order, where the mark was 75% and chance gives 50%. Those cases rest on seven slabs, and no other ligand or sort of surface was tested. With two or more ligands on the atom, one search alone can miss a far lower form. "], "members": [{"member": "1", "note": "[surface] + CF₃COOH → [In with 1 CF₃COO] + HF.", "r²SCAN+rVV10": -0.68, "HSE06-D3(BJ)": -0.72, "rev-vdW-DF2": -0.61, "RPBE": -0.28, "ωB97M-V": -0.69}, {"member": "2", "note": "[In with 1 CF₃COO] + CF₃COOH → [In with 2 CF₃COO] + HF. By a learned potential, the surface with 2 CF₃COO on its In atom and 2 F fewer is metastable by about 0.8 eV.", "r²SCAN+rVV10": -0.11, "HSE06-D3(BJ)": 0.09, "rev-vdW-DF2": 0.06, "RPBE": 0.87, "ωB97M-V": -0.08}, {"member": "3", "note": "[In with 2 CF₃COO] + CF₃COOH → [In with 3 CF₃COO] + HF. By a learned potential, the surface with 3 CF₃COO on its In atom and 3 F fewer is metastable by about 1.0 eV.", "r²SCAN+rVV10": 0.27, "HSE06-D3(BJ)": 0.56, "rev-vdW-DF2": 0.46, "RPBE": 1.5, "ωB97M-V": 0.26}], "agreement": {"margin": 0.03, "all methods but RPBE": {"on_each_member's_sign": {"agree": 2, "disagree": 1}, "on_each_pair's_order": {"agree": 3, "disagree": 0}}, "all methods": {"on_each_member's_sign": {"agree": 2, "disagree": 1}, "on_each_pair's_order": {"agree": 3, "disagree": 0}}, "HSE06-D3(BJ) against r²SCAN+rVV10": {"on_each_member's_sign": {"agree": 2, "disagree": 1}, "on_each_pair's_order": {"agree": 3, "disagree": 0}, "mean_difference": 0.15, "mean_absolute_difference_as_percent_of_the_mean_size": 50.0, "mean_absolute_difference_in_changes_between_members_as_percent_of_their_mean_size": 34.7}, "rev-vdW-DF2 against r²SCAN+rVV10": {"on_each_member's_sign": {"agree": 2, "disagree": 1}, "on_each_pair's_order": {"agree": 3, "disagree": 0}, "mean_difference": 0.143, "mean_absolute_difference_as_percent_of_the_mean_size": 40.6, "mean_absolute_difference_in_changes_between_members_as_percent_of_their_mean_size": 12.6}, "ωB97M-V against r²SCAN+rVV10": {"on_each_member's_sign": {"agree": 3, "disagree": 0}, "on_each_pair's_order": {"agree": 3, "disagree": 0}, "mean_difference": 0.00333, "mean_absolute_difference_as_percent_of_the_mean_size": 4.7, "mean_absolute_difference_in_changes_between_members_as_percent_of_their_mean_size": 4.2}, "RPBE against r²SCAN+rVV10": {"on_each_member's_sign": {"agree": 2, "disagree": 1}, "on_each_pair's_order": {"agree": 3, "disagree": 0}, "mean_difference": 0.87, "mean_absolute_difference_as_percent_of_the_mean_size": 246.2, "mean_absolute_difference_in_changes_between_members_as_percent_of_their_mean_size": 87.4}}}, {"quantity": "the energy for the atom to leave with its ligands, in eV", "methods_and_checks": ["A model of a step in thermal atomic layer etching. Materials and reagents are varied systematically, so this pair needn't be a known or workable etch. Each value is the energy of its equation's right side less the left, so a large positive one is a very unfavourable step. What isn't in square brackets is a gas. Each gas is the one written molecule, though some would condense or form dimers, as those of Al and Ga do strongly. Plane-wave PAW DFT, with no zero-point terms. Learned potentials proposed the structures, r²SCAN+rVV10 converged them, and any other method is a single point on those. RPBE has no dispersion term, so can put a state that dispersion binds, as it does a large adsorbed molecule, far too high. This sort missed our check against the temperatures at which chlorosilanes and TiCl₄ begin to etch fluoride powders, which tests only an order. Over 17 cases, the energy of an atom's whole removal from one flat face in r²SCAN+rVV10 put 28 of 38 like pairs (74%) in the measured order, where the mark was 75% and chance gives 50%. Those cases rest on seven slabs, and no other ligand or sort of surface was tested. With two or more ligands on the atom, one search alone can miss a far lower form. "], "members": [{"member": "1", "note": "[In with 1 CF₃COO] → [vacancy] + InF₂(CF₃COO).", "r²SCAN+rVV10": 4.98, "HSE06-D3(BJ)": 4.61, "rev-vdW-DF2": 3.99, "RPBE": 2.42, "ωB97M-V": 4.85}, {"member": "2", "note": "[In with 2 CF₃COO] → [vacancy] + InF(CF₃COO)₂. By a learned potential, the surface with 2 CF₃COO on its In atom and 2 F fewer is metastable by about 0.8 eV.", "r²SCAN+rVV10": 4.65, "HSE06-D3(BJ)": 4.12, "rev-vdW-DF2": 3.57, "RPBE": 1.34, "ωB97M-V": 4.53}, {"member": "3", "note": "[In with 3 CF₃COO] → [vacancy] + In(CF₃COO)₃. By a learned potential, the surface with 3 CF₃COO on its In atom and 3 F fewer is metastable by about 1.0 eV.", "r²SCAN+rVV10": 3.98, "HSE06-D3(BJ)": 3.2, "rev-vdW-DF2": 2.79, "RPBE": -0.33, "ωB97M-V": 3.89}], "agreement": {"margin": 0.03, "all methods but RPBE": {"on_each_member's_sign": {"agree": 3, "disagree": 0}, "on_each_pair's_order": {"agree": 3, "disagree": 0}}, "all methods": {"on_each_member's_sign": {"agree": 2, "disagree": 1}, "on_each_pair's_order": {"agree": 3, "disagree": 0}}, "HSE06-D3(BJ) against r²SCAN+rVV10": {"on_each_member's_sign": {"agree": 3, "disagree": 0}, "on_each_pair's_order": {"agree": 3, "disagree": 0}, "mean_difference": -0.56, "mean_absolute_difference_as_percent_of_the_mean_size": 12.3, "mean_absolute_difference_in_changes_between_members_as_percent_of_their_mean_size": 41.0}, "rev-vdW-DF2 against r²SCAN+rVV10": {"on_each_member's_sign": {"agree": 3, "disagree": 0}, "on_each_pair's_order": {"agree": 3, "disagree": 0}, "mean_difference": -1.09, "mean_absolute_difference_as_percent_of_the_mean_size": 24.0, "mean_absolute_difference_in_changes_between_members_as_percent_of_their_mean_size": 20.0}, "ωB97M-V against r²SCAN+rVV10": {"on_each_member's_sign": {"agree": 3, "disagree": 0}, "on_each_pair's_order": {"agree": 3, "disagree": 0}, "mean_difference": -0.113, "mean_absolute_difference_as_percent_of_the_mean_size": 2.5, "mean_absolute_difference_in_changes_between_members_as_percent_of_their_mean_size": 4.0}, "RPBE against r²SCAN+rVV10": {"on_each_member's_sign": {"agree": 2, "disagree": 1}, "on_each_pair's_order": {"agree": 3, "disagree": 0}, "mean_difference": -3.39, "mean_absolute_difference_as_percent_of_the_mean_size": 74.8, "mean_absolute_difference_in_changes_between_members_as_percent_of_their_mean_size": 175.0}}}, {"quantity": "the energy of the whole removal from this site, in eV", "methods_and_checks": ["A model of a step in thermal atomic layer etching. Materials and reagents are varied systematically, so this pair needn't be a known or workable etch. Each value is the energy of its equation's right side less the left, so a large positive one is a very unfavourable step. What isn't in square brackets is a gas. Each gas is the one written molecule, though some would condense or form dimers, as those of Al and Ga do strongly. Plane-wave PAW DFT, with no zero-point terms. Learned potentials proposed the structures, r²SCAN+rVV10 converged them, and any other method is a single point on those. RPBE has no dispersion term, so can put a state that dispersion binds, as it does a large adsorbed molecule, far too high. This sort missed our check against the temperatures at which chlorosilanes and TiCl₄ begin to etch fluoride powders, which tests only an order. Over 17 cases, the energy of an atom's whole removal from one flat face in r²SCAN+rVV10 put 28 of 38 like pairs (74%) in the measured order, where the mark was 75% and chance gives 50%. Those cases rest on seven slabs, and no other ligand or sort of surface was tested. With two or more ligands on the atom, one search alone can miss a far lower form. "], "members": [{"member": "1", "note": "[surface] + CF₃COOH → [vacancy] + InF₂(CF₃COO) + HF.", "r²SCAN+rVV10": 4.31, "HSE06-D3(BJ)": 3.89, "rev-vdW-DF2": 3.38, "RPBE": 2.15, "ωB97M-V": 4.16}, {"member": "2", "note": "[surface] + 2 CF₃COOH → [vacancy] + InF(CF₃COO)₂ + 2 HF.", "r²SCAN+rVV10": 3.87, "HSE06-D3(BJ)": 3.5, "rev-vdW-DF2": 3.02, "RPBE": 1.92, "ωB97M-V": 3.76}, {"member": "3", "note": "[surface] + 3 CF₃COOH → [vacancy] + In(CF₃COO)₃ + 3 HF.", "r²SCAN+rVV10": 3.46, "HSE06-D3(BJ)": 3.14, "rev-vdW-DF2": 2.69, "RPBE": 1.76, "ωB97M-V": 3.38}], "agreement": {"margin": 0.03, "all methods but RPBE": {"on_each_member's_sign": {"agree": 3, "disagree": 0}, "on_each_pair's_order": {"agree": 3, "disagree": 0}}, "all methods": {"on_each_member's_sign": {"agree": 3, "disagree": 0}, "on_each_pair's_order": {"agree": 3, "disagree": 0}}, "HSE06-D3(BJ) against r²SCAN+rVV10": {"on_each_member's_sign": {"agree": 3, "disagree": 0}, "on_each_pair's_order": {"agree": 3, "disagree": 0}, "mean_difference": -0.37, "mean_absolute_difference_as_percent_of_the_mean_size": 9.5, "mean_absolute_difference_in_changes_between_members_as_percent_of_their_mean_size": 11.8}, "rev-vdW-DF2 against r²SCAN+rVV10": {"on_each_member's_sign": {"agree": 3, "disagree": 0}, "on_each_pair's_order": {"agree": 3, "disagree": 0}, "mean_difference": -0.85, "mean_absolute_difference_as_percent_of_the_mean_size": 21.9, "mean_absolute_difference_in_changes_between_members_as_percent_of_their_mean_size": 18.8}, "ωB97M-V against r²SCAN+rVV10": {"on_each_member's_sign": {"agree": 3, "disagree": 0}, "on_each_pair's_order": {"agree": 3, "disagree": 0}, "mean_difference": -0.113, "mean_absolute_difference_as_percent_of_the_mean_size": 2.9, "mean_absolute_difference_in_changes_between_members_as_percent_of_their_mean_size": 8.2}, "RPBE against r²SCAN+rVV10": {"on_each_member's_sign": {"agree": 3, "disagree": 0}, "on_each_pair's_order": {"agree": 3, "disagree": 0}, "mean_difference": -1.94, "mean_absolute_difference_as_percent_of_the_mean_size": 49.9, "mean_absolute_difference_in_changes_between_members_as_percent_of_their_mean_size": 54.1}}}, {"quantity": "the energy of the whole removal from the bulk crystal, in eV", "methods_and_checks": ["A model of a step in thermal atomic layer etching. Materials and reagents are varied systematically, so this pair needn't be a known or workable etch. Each value is the energy of its equation's right side less the left, so a large positive one is a very unfavourable step. What isn't in square brackets is a gas. Each gas is the one written molecule, though some would condense or form dimers, as those of Al and Ga do strongly. Plane-wave PAW DFT, with no zero-point terms. Learned potentials proposed the structures, r²SCAN+rVV10 converged them, and any other method is a single point on those. RPBE has no dispersion term, so can put a state that dispersion binds, as it does a large adsorbed molecule, far too high. This sort missed our check against the temperatures at which chlorosilanes and TiCl₄ begin to etch fluoride powders, which tests only an order. Over 17 cases, the energy of an atom's whole removal from one flat face in r²SCAN+rVV10 put 28 of 38 like pairs (74%) in the measured order, where the mark was 75% and chance gives 50%. Those cases rest on seven slabs, and no other ligand or sort of surface was tested. With two or more ligands on the atom, one search alone can miss a far lower form. "], "members": [{"member": "1", "note": "[In's share of the crystal] + CF₃COOH → InF₂(CF₃COO) + HF.", "r²SCAN+rVV10": 3.12, "HSE06-D3(BJ)": 2.81, "rev-vdW-DF2": 2.47, "RPBE": 1.6, "ωB97M-V": 2.99}, {"member": "2", "note": "[In's share of the crystal] + 2 CF₃COOH → InF(CF₃COO)₂ + 2 HF.", "r²SCAN+rVV10": 2.68, "HSE06-D3(BJ)": 2.42, "rev-vdW-DF2": 2.11, "RPBE": 1.38, "ωB97M-V": 2.59}, {"member": "3", "note": "[In's share of the crystal] + 3 CF₃COOH → In(CF₃COO)₃ + 3 HF.", "r²SCAN+rVV10": 2.27, "HSE06-D3(BJ)": 2.06, "rev-vdW-DF2": 1.78, "RPBE": 1.21, "ωB97M-V": 2.21}], "agreement": {"margin": 0.03, "all methods but RPBE": {"on_each_member's_sign": {"agree": 3, "disagree": 0}, "on_each_pair's_order": {"agree": 3, "disagree": 0}}, "all methods": {"on_each_member's_sign": {"agree": 3, "disagree": 0}, "on_each_pair's_order": {"agree": 3, "disagree": 0}}, "HSE06-D3(BJ) against r²SCAN+rVV10": {"on_each_member's_sign": {"agree": 3, "disagree": 0}, "on_each_pair's_order": {"agree": 3, "disagree": 0}, "mean_difference": -0.26, "mean_absolute_difference_as_percent_of_the_mean_size": 9.7, "mean_absolute_difference_in_changes_between_members_as_percent_of_their_mean_size": 11.8}, "rev-vdW-DF2 against r²SCAN+rVV10": {"on_each_member's_sign": {"agree": 3, "disagree": 0}, "on_each_pair's_order": {"agree": 3, "disagree": 0}, "mean_difference": -0.57, "mean_absolute_difference_as_percent_of_the_mean_size": 21.2, "mean_absolute_difference_in_changes_between_members_as_percent_of_their_mean_size": 18.8}, "ωB97M-V against r²SCAN+rVV10": {"on_each_member's_sign": {"agree": 3, "disagree": 0}, "on_each_pair's_order": {"agree": 3, "disagree": 0}, "mean_difference": -0.0933, "mean_absolute_difference_as_percent_of_the_mean_size": 3.5, "mean_absolute_difference_in_changes_between_members_as_percent_of_their_mean_size": 8.2}, "RPBE against r²SCAN+rVV10": {"on_each_member's_sign": {"agree": 3, "disagree": 0}, "on_each_pair's_order": {"agree": 3, "disagree": 0}, "mean_difference": -1.29, "mean_absolute_difference_as_percent_of_the_mean_size": 48.1, "mean_absolute_difference_in_changes_between_members_as_percent_of_their_mean_size": 54.1}}}]}